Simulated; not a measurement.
{"formula": "PrCrO3", "space_group": "Pnma", "property": "lattice thermal conductivity", "of": {"temperature_K": 600}, "method": {"name": "the phonons' Boltzmann equation with three-phonon, four-phonon and isotope scattering but none by spins, and wave-like tunnelling between branches, on forces from r²SCAN+U", "program": "Our DFT code, phono3py 4.13 and FourPhonon 1.3, with our own scripts for the force constants", "known_error": "In our test of r²SCAN near 300 K on 44 crystals that are bonded in three dimensions, it lay typically 13% above single crystals' measured values and 50% above polycrystals', and one in ten was off by a factor of 2. None of those was a metal or a magnet, or held hydrogen."}, "notes": ["The crystal is taken as perfectly ordered, and any mixing of its elements on one kind of site, as in a solid solution, would usually lower the conductivity, and greatly if their masses differ widely.", "The conductivity is a mean over directions, for the perfect lattice as it is at 0 K, whether or not that survives to this temperature.", "The force constants were fitted to the forces in 70 randomly displaced supercells, with Born charges found by perturbation theory in our DFT code with PBEsol+U, on the crystal as relaxed in that, with a U of 2.8 eV on Cr.", "The forces are those of the antiferromagnetic state that was calculated, at 0 K. Heat that the spins carry is left out, and so is their scattering of phonons. That scattering would lower the lattice's part, above all where the spins are disordered. In our test at 300 K, MnF₂, MnO and MnTe, and NiO and Fe₂O₃ with a U, came out at 0.7 to 1.4 times their measured conductivities, but Cr₂O₃ at 3.4 times.", "The strongest bonds set the cubic forces' share, which says little of a loosely held atom.", "The carriers' medians are weighted by the heat that each mode carries, and that of the free path needn't be the product of the other two. These medians follow whichever modes still carry the heat, so more scattering can raise them.", "Branches are counted from the lowest at each wavevector.", "The phonons' mesh has 315 wavevectors, and a listed mode's share of the heat is that of all its equivalent wavevectors together. The modes nearest Γ also stand for the longer waves that the mesh misses, so their shares, and those of the lowest frequencies, depend on the mesh.", "Tunnelling between branches is in the conductivity, and is left out of the shares of the heat and of the medians.", "The 4f levels of Pr, which scatter phonons and hold heat in a real crystal, are left out.", "An element's sites are numbered in the order in which the structure lists them.", "The heat capacity and the diffusivity too are the vibrations' alone.", "Wavevectors q are in the reciprocal axes of the conventional cell.", "Our tests of these vibrations against measurement had no crystal with a partly filled 4f shell in the core.", "The remaining notes are on the crystal's structure and ground state.", "Pr is calculated as trivalent, with its 4f electrons held in the core, so their moment and levels are left out. Its PAW file is pslibrary's, regenerated with an added f projector that was set by agreement with VASP.", "Pr's filled 4f level can really lie above the anions' bands, and narrow the gap greatly.", "In our tests on oxides, the gap in r²SCAN with a U missed measured ones by 0.5 eV on average, and was about as often too wide as too narrow.", "r²SCAN+U can choose the wrong magnetic order, or give one to a crystal that really has none."], "values": {"conductivity_W_per_m_K": 3.9, "conductivity_by_axis_W_per_m_K": {"a": 3.7, "b": 3.8, "c": 4.1}, "isotopically_pure_conductivity_W_per_m_K": 3.9, "conductivity_in_100_nm_grains_W_per_m_K": 2.8, "conductivity_by_axis_within_one_100_nm_grain_W_per_m_K": {"a": 2.8, "b": 2.8, "c": 2.9}, "frequency_below_which_heat_is_carried_in_100_nm_grains_cm-1": {"50%": 73, "90%": 309}, "percent_of_heat_by_the_lowest_three_branches_in_100_nm_grains": 67, "lattice_thermal_diffusivity_mm2_per_s": 1.2, "isochoric_heat_capacity_MJ_per_m3_K": 3.3, "heat_carriers": {"median_free_path_nm": 39, "median_speed_km_per_s": 3.3, "median_lifetime_ps": 9.5, "percent_of_heat_capacity_that_carries_half_the_heat": 0.33}, "frequency_below_which_heat_is_carried_cm-1": {"50%": 59, "90%": 272}, "percent_of_heat_by_frequency_cm-1": {"0 to 50": 37, "50 to 100": 42, "100 to 150": 4, "150 to 200": 1, "200 to 250": 4, "250 to 300": 5, "300 to 350": 2, "350 to 400": 2, "over 400": 4}, "percent_of_heat_by_branch": {"1": 26, "2": 27, "3": 24, "4": 1, "5": 2, "6": 1, "7 to 60": 19}, "modes_that_carry_the_most_heat": [{"branch": 3, "at": "q = (0, 0, 1/9)", "equivalent_wavevectors": 2, "frequency_cm-1": 46, "speed_km_per_s": 6.5, "lifetime_ps": 32, "percent_of_heat": 6.6}, {"branch": 3, "at": "q = (0, 1/5, 0)", "equivalent_wavevectors": 2, "frequency_cm-1": 59, "speed_km_per_s": 6.3, "lifetime_ps": 16, "percent_of_heat": 4.4}, {"branch": 3, "at": "q = (0, 1/5, 1/9)", "equivalent_wavevectors": 4, "frequency_cm-1": 73, "speed_km_per_s": 6.0, "lifetime_ps": 9.5, "percent_of_heat": 3.7}, {"branch": 1, "at": "q = (1/7, 0, 0)", "equivalent_wavevectors": 2, "frequency_cm-1": 34, "speed_km_per_s": 3.7, "lifetime_ps": 32, "percent_of_heat": 3.0}, {"branch": 3, "at": "q = (1/7, 0, 1/9)", "equivalent_wavevectors": 4, "frequency_cm-1": 71, "speed_km_per_s": 5.5, "lifetime_ps": 9.2, "percent_of_heat": 3.0}, {"branch": 1, "at": "q = (0, 1/5, 1/9)", "equivalent_wavevectors": 4, "frequency_cm-1": 41, "speed_km_per_s": 3.4, "lifetime_ps": 23, "percent_of_heat": 2.8}, {"branch": 2, "at": "q = (0, 0, 1/9)", "equivalent_wavevectors": 2, "frequency_cm-1": 27, "speed_km_per_s": 3.9, "lifetime_ps": 37, "percent_of_heat": 2.7}, {"branch": 2, "at": "q = (1/7, 0, 1/9)", "equivalent_wavevectors": 4, "frequency_cm-1": 42, "speed_km_per_s": 3.6, "lifetime_ps": 20, "percent_of_heat": 2.7}], "heat_capacity_weighted_anharmonic_linewidth_percent_of_frequency": 3.8, "cubic_forces_at_classical_thermal_displacements_percent_of_harmonic": 19, "four_phonon_percent_of_heat_carrying_phonons_scattering": 9, "tunnelling_percent_of_conductivity": 14}, "structure": {"cell": {"a": 5.507, "b": 7.748, "c": 5.474}, "sites": [["Pr", "4c", 0.0376, 0.25, 0.4914], ["Cr", "4a", 0, 0, 0], ["O", "4c", 0.4855, 0.25, 0.5748], ["O", "8d", 0.2165, 0.5403, 0.7163]], "relaxed_in": "r²SCAN+U (U = 1 eV on Cr)", "starting_structure": "a calculated one from the Materials Project"}, "ground_state": {"method": "r²SCAN+U", "program": "our DFT code", "energy_above_hull_meV_per_atom": 0, "magnetic_order_without_4f_moments": "antiferromagnetic"}, "notes_on_the_results": {"notes": ["The conductivity would be 9% higher without four-phonon scattering, and unchanged in the relaxation-time approximation.", "Our own correction for the longest sound waves, which phono3py's mesh samples poorly, gives 17% of the conductivity.", "The grains' walls are taken to scatter every phonon. The conductivity in grains includes 0.54 W/(m K) of tunnelling, which was calculated again with the walls' scattering added to the modes' widths. The values by axis within one grain include tunnelling.", "Tunnelling isn't calculated again for the mean values without four-phonon scattering and with one isotope of each element, but is held at 0.54 W/(m K).", "By the fitted force constants, the lowest optical mode at Γ is 91 cm⁻¹, moving the atoms mostly along a, with 89% of its kinetic energy on Pr and 11% on O (11% on O2); and the lowest mode of the waves that double the cell, at q = (0, 1/2, 0), is 70 cm⁻¹, moving the atoms mostly along a, with 77% of its kinetic energy on Pr and 13% on O (11% on O2). A mode can be low because its atoms are heavy, so these shares needn't show which atom is held most loosely.", "A separate calculation of its harmonic spectrum, by frozen waves, found no imaginary mode at its own wavevectors."]}, "run_times": {"this_property": ["Drawing of randomly displaced supercells: 2 s on 4 vCPUs (AMD EPYC).", "Our DFT code, r²SCAN+U single point, 74 runs (spin-polarised): from 15 s (60 atoms, 6 k-points) to 52 s (100 atoms, 2×2×2 k-mesh) on 16 vCPUs (AMD EPYC), summing to 36 min.", "Our DFT code, PBEsol+U single point (20 atoms, 36 k-points, spin-polarised): 19 s on 4 vCPUs (AMD EPYC).", "Our DFT code, PBEsol+U single point (20 atoms, 200 k-points, spin-polarised): 27 s on 16 vCPUs (AMD EPYC).", "Our DFT code, PBEsol+U relaxation (20 atoms, 36 k-points, spin-polarised, 6 steps): 36 s on 16 vCPUs (AMD EPYC).", "Our DFT code, PBEsol+U single point with band energies, 2 runs (20 atoms, 200 k-points, spin-polarised): 30 s (bands at 26 k-points) and 39 s (bands at 92 k-points) on 16 vCPUs (AMD EPYC).", "Our DFT code, PBEsol+U DFPT permittivity and Born charges with their ground state (20 atoms, 72 k-points, 288-point k-mesh for the field's response in a reduced basis, spin-polarised): 4.5 min on 16 vCPUs (AMD EPYC).", "phono3py and FourPhonon, phonon Boltzmann transport with three-phonon scattering and randomly sampled four-phonon processes, after a fit of force constants to given forces (20 atoms, 315 three-phonon q-points): 6.1 min on 16 vCPUs (Intel Xeon).", "Together these used 13 vCPU-hours."]}}